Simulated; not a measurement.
{"formula": "ZnSb2O4", "space_group": "P4_2/mbc", "property": "infrared spectrum", "method": {"name": "r²SCAN, from the harmonic vibrations at Γ and the Born charges", "program": "dft", "known_error": "In our tests of r²SCAN on 200 measured infrared and Raman lines of 41 crystals, half of the frequencies were within 1.6% and nine in ten within 7%, soft ones worst, but no intensity was compared with a measurement."}, "notes": ["By symmetry, the optical modes are 5A1g + 7B1g + 5B2g + 9Eg, seen in Raman spectra alone; 4A2u + 12Eu, seen in infrared spectra alone; and 3A1u + 7A2g + 5B1u + 3B2u, seen in neither.", "Only a few kinds of bond are examined in naming a mode's motion, so it may also stretch others.", "The lines are at their harmonic, transverse frequencies. Stability away from Γ wasn't calculated. Intensities are areas, averaged over directions and for a mole of the formula as it's written. A relative one has the largest as 100, and is null where symmetry forbids the line. Brackets give the direction of the field that is absorbed. Only the main shares of the kinetic energy are given.", "The values leave out spin–orbit coupling.", "The remaining notes are on the crystal's structure and ground state.", "The gap in r²SCAN is typically 20 to 30% too narrow, by our tests."], "caution": "The crystal's structure or ground state is in some doubt; see the notes after the results.", "structure": {"cell": {"a": 8.559, "c": 5.949}, "sites": [["Zn", "4d", 0, 0.5, 0.25], ["Sb", "8h", 0.1633, 0.1782, 0], ["O", "8g", 0.1806, 0.6806, 0.25], ["O", "8h", 0.138, 0.4043, 0]], "relaxed_in": "r²SCAN", "starting_structure": "a measured one from the Crystallography Open Database"}, "values": {"infrared_active_lines": 16, "strongest_line_cm-1": 572, "its_intensity_km_per_mol": 1431, "total_intensity_km_per_mol": 4982, "highest_polar_longitudinal_frequency_cm-1": 717, "lines": [{"frequency_cm-1": 52, "symmetry": "Eg", "relative_intensity": null, "raman_active": true, "kinetic_energy": "Sb 85%"}, {"frequency_cm-1": 56, "symmetry": "B1u", "relative_intensity": null, "raman_active": false, "kinetic_energy": "Sb 61%, O 25%"}, {"frequency_cm-1": 57, "symmetry": "B1g", "relative_intensity": null, "raman_active": true, "kinetic_energy": "Sb 79%, O 20%"}, {"frequency_cm-1": 80, "symmetry": "A2g", "relative_intensity": null, "raman_active": false, "kinetic_energy": "Sb 82%"}, {"frequency_cm-1": 84, "symmetry": "Eu (⊥ c)", "relative_intensity": 4, "raman_active": false, "kinetic_energy": "Sb 73%, O 15%"}, {"frequency_cm-1": 90, "symmetry": "Eu (⊥ c)", "relative_intensity": 0, "raman_active": false, "kinetic_energy": "Sb 63%, Zn 26%"}, {"frequency_cm-1": 95, "symmetry": "A2u (∥ c)", "relative_intensity": 3, "raman_active": false, "kinetic_energy": "Zn 38%, O 36%, Sb 26%"}, {"frequency_cm-1": 96, "symmetry": "B1u", "relative_intensity": null, "raman_active": false, "kinetic_energy": "Zn 40%, Sb 30%, O 29%"}, {"frequency_cm-1": 98, "symmetry": "A2g", "relative_intensity": null, "raman_active": false, "kinetic_energy": "Sb 81%, O 17%"}, {"frequency_cm-1": 103, "symmetry": "A1g", "relative_intensity": null, "raman_active": true, "kinetic_energy": "Sb 86%"}, {"frequency_cm-1": 108, "symmetry": "Eg", "relative_intensity": null, "raman_active": true, "kinetic_energy": "O 82%"}, {"frequency_cm-1": 113, "symmetry": "Eg", "relative_intensity": null, "raman_active": true, "kinetic_energy": "Zn 77%, Sb 19%"}, {"frequency_cm-1": 121, "symmetry": "B2g", "relative_intensity": null, "raman_active": true, "kinetic_energy": "Sb 84%, O 16%"}, {"frequency_cm-1": 125, "symmetry": "B1g", "relative_intensity": null, "raman_active": true, "kinetic_energy": "Sb 94%"}, {"frequency_cm-1": 141, "symmetry": "B1u", "relative_intensity": null, "raman_active": false, "kinetic_energy": "O 69%, Zn 30%"}, {"frequency_cm-1": 144, "symmetry": "Eu (⊥ c)", "relative_intensity": 0, "raman_active": false, "kinetic_energy": "Sb 73%, Zn 17%"}, {"frequency_cm-1": 152, "symmetry": "Eu (⊥ c)", "relative_intensity": 0, "raman_active": false, "kinetic_energy": "O 48%, Zn 28%, Sb 24%"}, {"frequency_cm-1": 157, "symmetry": "Eg", "relative_intensity": null, "raman_active": true, "kinetic_energy": "Zn 80%, O 17%"}, {"frequency_cm-1": 159, "symmetry": "A2u (∥ c)", "relative_intensity": 4, "raman_active": false, "kinetic_energy": "O 71%, Zn 28%"}, {"frequency_cm-1": 162, "symmetry": "A1g", "relative_intensity": null, "raman_active": true, "kinetic_energy": "Sb 70%, O 30%"}, {"frequency_cm-1": 177, "symmetry": "B2g", "relative_intensity": null, "raman_active": true, "kinetic_energy": "Sb 83%, O 17%"}, {"frequency_cm-1": 177, "symmetry": "A1u", "relative_intensity": null, "raman_active": false, "kinetic_energy": "Sb 82%, O 18%"}, {"frequency_cm-1": 196, "symmetry": "A2g", "relative_intensity": null, "raman_active": false, "kinetic_energy": "O 67%, Zn 29%"}, {"frequency_cm-1": 197, "symmetry": "B2u", "relative_intensity": null, "raman_active": false, "kinetic_energy": "Sb 92%"}, {"frequency_cm-1": 204, "symmetry": "Eu (⊥ c)", "relative_intensity": 6, "raman_active": false, "kinetic_energy": "Zn 57%, Sb 31%"}, {"frequency_cm-1": 206, "symmetry": "Eg", "relative_intensity": null, "raman_active": true, "kinetic_energy": "Sb 65%, Zn 25%"}, {"frequency_cm-1": 218, "symmetry": "B1g", "relative_intensity": null, "raman_active": true, "kinetic_energy": "Zn 74%, O 26%"}, {"frequency_cm-1": 243, "symmetry": "Eu (⊥ c)", "relative_intensity": 2, "raman_active": false, "kinetic_energy": "O 75%, Zn 19%"}, {"frequency_cm-1": 252, "symmetry": "B1g", "relative_intensity": null, "raman_active": true, "kinetic_energy": "O 91%"}, {"frequency_cm-1": 269, "symmetry": "Eg", "relative_intensity": null, "raman_active": true, "kinetic_energy": "O 97%", "motion": "stretches Zn–O"}, {"frequency_cm-1": 270, "symmetry": "A2g", "relative_intensity": null, "raman_active": false, "kinetic_energy": "Zn 58%, O 32%"}, {"frequency_cm-1": 297, "symmetry": "A1g", "relative_intensity": null, "raman_active": true, "kinetic_energy": "O 74%, Sb 26%"}, {"frequency_cm-1": 317, "symmetry": "Eu (⊥ c)", "relative_intensity": 52, "raman_active": false, "kinetic_energy": "O 79%"}, {"frequency_cm-1": 327, "symmetry": "A2u (∥ c)", "relative_intensity": 35, "raman_active": false, "kinetic_energy": "O 83%, Zn 16%", "motion": "stretches Zn–O"}, {"frequency_cm-1": 328, "symmetry": "B1u", "relative_intensity": null, "raman_active": false, "kinetic_energy": "O 83%, Zn 17%", "motion": "stretches Zn–O"}, {"frequency_cm-1": 333, "symmetry": "Eu (⊥ c)", "relative_intensity": 0, "raman_active": false, "kinetic_energy": "O 66%, Sb 18%, Zn 16%"}, {"frequency_cm-1": 336, "symmetry": "B1g", "relative_intensity": null, "raman_active": true, "kinetic_energy": "O 68%, Zn 22%", "motion": "stretches Zn–O"}, {"frequency_cm-1": 356, "symmetry": "B2g", "relative_intensity": null, "raman_active": true, "kinetic_energy": "O 84%, Sb 16%"}, {"frequency_cm-1": 359, "symmetry": "A1u", "relative_intensity": null, "raman_active": false, "kinetic_energy": "O 83%, Sb 17%", "motion": "stretches Zn–O"}, {"frequency_cm-1": 387, "symmetry": "A2g", "relative_intensity": null, "raman_active": false, "kinetic_energy": "O 86%"}, {"frequency_cm-1": 411, "symmetry": "Eg", "relative_intensity": null, "raman_active": true, "kinetic_energy": "O 88%", "motion": "stretches Zn–O"}, {"frequency_cm-1": 428, "symmetry": "B2u", "relative_intensity": null, "raman_active": false, "kinetic_energy": "O 99%", "motion": "stretches Zn–O"}, {"frequency_cm-1": 445, "symmetry": "A1g", "relative_intensity": null, "raman_active": true, "kinetic_energy": "O 88%", "motion": "stretches Zn–O and Sb–O"}, {"frequency_cm-1": 471, "symmetry": "Eg", "relative_intensity": null, "raman_active": true, "kinetic_energy": "O 97%", "motion": "stretches Zn–O"}, {"frequency_cm-1": 472, "symmetry": "Eu (⊥ c)", "relative_intensity": 59, "raman_active": false, "kinetic_energy": "O 88%", "motion": "stretches Zn–O and Sb–O"}, {"frequency_cm-1": 481, "symmetry": "B2u", "relative_intensity": null, "raman_active": false, "kinetic_energy": "O 93%", "motion": "stretches Zn–O"}, {"frequency_cm-1": 514, "symmetry": "A1u", "relative_intensity": null, "raman_active": false, "kinetic_energy": "O 99%", "motion": "stretches Zn–O"}, {"frequency_cm-1": 515, "symmetry": "B2g", "relative_intensity": null, "raman_active": true, "kinetic_energy": "O 92%", "motion": "stretches Zn–O and Sb–O"}, {"frequency_cm-1": 570, "symmetry": "B1u", "relative_intensity": null, "raman_active": false, "kinetic_energy": "O 93%", "motion": "stretches Sb–O"}, {"frequency_cm-1": 570, "symmetry": "Eg", "relative_intensity": null, "raman_active": true, "kinetic_energy": "O 93%", "motion": "stretches Sb–O"}, {"frequency_cm-1": 572, "symmetry": "A2u (∥ c)", "relative_intensity": 100, "raman_active": false, "kinetic_energy": "O 93%", "motion": "stretches Sb–O"}, {"frequency_cm-1": 581, "symmetry": "Eu (⊥ c)", "relative_intensity": 2, "raman_active": false, "kinetic_energy": "O 93%", "motion": "stretches Sb–O"}, {"frequency_cm-1": 595, "symmetry": "A2g", "relative_intensity": null, "raman_active": false, "kinetic_energy": "O 92%", "motion": "stretches Sb–O"}, {"frequency_cm-1": 616, "symmetry": "Eu (⊥ c)", "relative_intensity": 72, "raman_active": false, "kinetic_energy": "O 93%", "motion": "stretches Sb–O"}, {"frequency_cm-1": 629, "symmetry": "B1g", "relative_intensity": null, "raman_active": true, "kinetic_energy": "O 95%", "motion": "stretches Sb–O"}, {"frequency_cm-1": 669, "symmetry": "A1g", "relative_intensity": null, "raman_active": true, "kinetic_energy": "O 95%", "motion": "stretches Sb–O and Zn–O"}, {"frequency_cm-1": 691, "symmetry": "B1g", "relative_intensity": null, "raman_active": true, "kinetic_energy": "O 94%", "motion": "stretches Sb–O"}, {"frequency_cm-1": 701, "symmetry": "Eu (⊥ c)", "relative_intensity": 9, "raman_active": false, "kinetic_energy": "O 94%", "motion": "stretches Sb–O"}, {"frequency_cm-1": 709, "symmetry": "B2g", "relative_intensity": null, "raman_active": true, "kinetic_energy": "O 92%", "motion": "stretches Sb–O"}, {"frequency_cm-1": 740, "symmetry": "A2g", "relative_intensity": null, "raman_active": false, "kinetic_energy": "O 93%", "motion": "stretches Sb–O"}]}, "ground_state": {"method": "r²SCAN", "program": "dft", "energy_above_hull_meV_per_atom": 0, "magnetic_order": "none"}, "notes_on_the_results": {"notes": ["The Born charges, as means over directions and each element's atoms, are 2.49 for Zn, 3.13 for Sb and −2.19 for O. A line's dipole needn't follow from the mean Born charges, since their principal values run from 2.24 to 3.61 for Sb and from −3.64 to −1.03 for O.", "The remaining notes are on the crystal's structure and ground state.", "Learned potentials relaxed some other structures of this formula and put them higher, and DFT didn't calculate them, so one may still be lower."]}, "run_times": {"this_property": ["r²SCAN DFPT Γ-point phonons, permittivity and Born charges with their ground state (28 atoms, 24 k-points, further k-points of its own for the field's response): 74 s on 16 vCPUs (AMD EPYC)."]}}